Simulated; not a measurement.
{"formula": "C3H9F6N3O2V2", "space_group": "P222_1", "property": "orbital make-up of the electronic states", "method": {"name": "r²SCAN+U+rVV10 (U = 1 eV on V), with Löwdin's projections of the states", "program": "our DFT code", "known_error": "In our tests on eleven compounds of Cr to Ni, VASP's U, which acts on other orbitals than our DFT code's, gave the d states 1 to 9 points more of the valence edge, in one made the lowest empty state another band's, and moved the d states' centre up by up to 0.4 eV and the anion's p down by up to 0.6 in the five where those were compared, while another choice of orbitals often changes a share by 10 to 60% of itself."}, "notes": ["Our DFT code projects the states on free atoms' orbitals, made orthogonal by Löwdin's method, and our own script averages over energy, so counts and shares are approximate.", "A shell's centre is the mean energy of the middle 80% of its filled states, over all its element's atoms, and its marks are the means around their 10% and 90% points. Its count includes its share of the bonds, so a formally empty shell has one too.", "Energies are from the valence-band top, and states are counted down to −12 eV. A shell may have gaps between its marks, so its centre is a mean and needn't be a level. Weight in a distant band can pull a mark far out, and the centre too.", "The U lowers the filled states of the shell that it acts on and raises the empty ones, so these figures depend on its size.", "The shares of the highest filled and the lowest empty state are means over any states that are degenerate with them. Those within 0.3 eV can differ, since a flatter band nearby can outweigh that state.", "The rest of the states lies in shells that aren't named, such as most elements' outer s, or in no orbital, as between the atoms. Most metals' empty p shells aren't projected on, so their neighbours' counts and shares take in part of that weight.", "The remaining notes are on the crystal's structure and ground state.", "r²SCAN+U+rVV10 can choose the wrong magnetic order, or give one to a crystal that really has none.", "A U can give moments to a compound with one d electron that really has none, as it does the metal SrVO₃, and VO₂, whose ions really pair."], "caution": "Some of these results are doubtful; see the notes after them.", "values": {"filled_shells": {"V 3d": {"electrons_per_atom": 2.9, "centre_eV": -3.21, "lower_mark_eV": -6.0, "upper_mark_eV": 0.0}, "C 2p": {"electrons_per_atom": 2.7, "centre_eV": -5.53, "lower_mark_eV": -10.1, "upper_mark_eV": -1.0}, "O 2p": {"electrons_per_atom": 4.6, "centre_eV": -3.01, "lower_mark_eV": -4.3, "upper_mark_eV": -2.6}, "N 2p": {"electrons_per_atom": 3.6, "centre_eV": -7.1, "lower_mark_eV": -10.1, "upper_mark_eV": -3.1}, "H 1s": {"electrons_per_atom": 0.5, "centre_eV": -7.73, "lower_mark_eV": -10.2, "upper_mark_eV": -5.9}, "F 2p": {"electrons_per_atom": 5.6, "centre_eV": -4.6, "lower_mark_eV": -6.2, "upper_mark_eV": -3.2}}, "shares_within_0.3_eV_of_the_valence_band_top_percent": {"V 3d": 81, "F 2p": 17, "the rest": 1}, "shares_within_0.3_eV_of_the_conduction_band_bottom_percent": {"V 3d": 69, "O 2p": 23, "F 2p": 3, "C 2p": 1, "the rest": 3}, "shares_of_the_highest_filled_state_percent": {"V 3d": 81, "F 2p": 17, "the rest": 1}, "shares_of_the_lowest_empty_state_percent": {"V 3d": 70, "O 2p": 23, "F 2p": 2, "H 1s": 1, "the rest": 4}}, "structure": {"cell": {"a": 3.84, "b": 6.513, "c": 19.643}, "sites": [["V", "4e", 0.4289, 0.4347, 0.0821], ["C", "2c", 0, 0.1993, 0.25], ["C", "4e", 0.1011, 0.1239, 0.7216], ["O", "4e", 0.4337, 0.4825, 0.8417], ["N", "2a", 0.939, 0, 0], ["N", "4e", 0.1598, 0.0782, 0.2948], ["H", "2c", 0, 0.3645, 0.25], ["H", "4e", 0.096, 0.0424, 0.04], ["H", "4e", 0.2133, 0.2481, 0.6927], ["H", "4e", 0.2162, 0.1218, 0.5132], ["H", "4e", 0.3097, 0.1242, 0.3353], ["F", "4e", 0.0701, 0.4121, 0.4331], ["F", "4e", 0.4286, 0.144, 0.096], ["F", "4e", 0.435, 0.3219, 0.9744]], "relaxed_in": "r²SCAN+U+rVV10 (U = 1 eV on V)", "starting_structure": "a measured one from the Crystallography Open Database"}, "ground_state": {"method": "r²SCAN+U+rVV10", "program": "our DFT code", "energy_above_hull_meV_per_atom": 105, "magnetic_order": "antiferromagnetic"}, "notes_on_the_results": {"notes": ["What a shell has below the lowest energy that is counted, as in the 2s bands of N, O and F, is left out, so its count can be short. That limit may run through a band here, so the marks and centres of C 2p, N 2p and H 1s may depend on it.", "The remaining notes are on the crystal's structure and ground state.", "The electrons with a U may settle in several states, and this is the lowest that a search found in this cell."]}, "run_times": {"this_property": ["Our DFT code, r²SCAN+U+rVV10 single point with density of states (100 atoms, 48 k-points, 243-point k-mesh for the density of states, spin-polarised): 15 min on 16 vCPUs (AMD EPYC)."]}}